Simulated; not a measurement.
{"formula": "Cd2GeO4", "space_group": "Pnma", "property": "relaxed structure and ground state", "method": {"name": "PBE0", "program": "dft", "in_general": "The crystal is relaxed with density functional theory in a plane-wave PAW code, using PBE0, a hybrid functional with a quarter of exact exchange, with spin. DFT starts from a learned potential's guess (PET-MAD or PET-OMat) where that lies near the starting structure, and from the starting structure too where the guess goes far. A few collinear magnetic orders are tried wherever a moment survives, and the relaxation keeps the starting symmetry unless such an order lowers it. All this is at 0 K, for perfectly ordered crystals, without zero-point energy, spin–orbit coupling, a Hubbard U or long-range dispersion forces. Here r²SCAN relaxes each crystal first and searches its magnetic orders. PBE0 then relaxes it again on a coarser k-mesh, and its energy is corrected to the usual mesh by the change that r²SCAN shows between the two. In HSE06, where we tested it, that leaves an error of about 2 meV per atom in an insulator, and up to 20 in a metal. Where both functionals give a crystal no moments and a gap of over 0.15 eV, and r²SCAN shows that the coarser mesh displaces its structure, that is corrected in the same way.", "caveats": ["PBE0 is meant for wide gaps. In our tests, those that it put under 5 eV were 0.5 eV too wide on average, though ZnO's and AgCl's were a little too narrow."]}, "structure": {"cell": {"a": 11.221, "b": 6.599, "c": 5.215}, "sites": [["Cd", "4a", 0, 0, 0], ["Cd", "4c", 0.2196, 0.25, 0.4892], ["Ge", "4c", 0.4023, 0.25, 0.9331], ["O", "4c", 0.0467, 0.25, 0.7106], ["O", "4c", 0.4039, 0.25, 0.2665], ["O", "8d", 0.1642, 0.5393, 0.2812]], "relaxed_in": "PBE0", "starting_structure": "a measured one from the Crystallography Open Database", "before_relaxation": {"space_group": "Pnma", "cell": {"a": 11.12, "b": 6.57, "c": 5.19}, "sites": [["Cd", "4a", 0, 0, 0], ["Cd", "4c", 0.221, 0.25, 0.478], ["Ge", "4c", 0.4, 0.25, 0.93], ["O", "4c", 0.041, 0.25, 0.706], ["O", "4c", 0.4, 0.25, 0.254], ["O", "8d", 0.164, 0.528, 0.276]]}}, "values": {"volume_Å3_per_atom": 13.79, "density_g_per_cm3": 6.22, "formation_energy_eV_per_atom": -1.434, "band_gap_eV": 3.54, "least_direct_gap_eV": 3.54, "magnetic_order": "none"}, "measured": ["Measured at an unlisted temperature: a = 11.120 Å, b = 6.570 Å and c = 5.190 Å (Kristallografiya 17, 217, 1972; COD 1525661). The relaxed volume is 1.8% larger. In the measured cell, the relaxed fractional coordinates put every atom within 0.08 Å of its measured place."], "notes_on_the_results": {"notes": ["Relaxed Cd₂GeO₄: space group Pnma, 28 atoms in the primitive cell, 13.79 Å³ per atom, 6.22 g/cm³", "Neighbours: Cd1 has 6 O (2 at 2.30, 2 at 2.32 and 2 at 2.37 Å) [CdO₆ octahedron, angles 72 to 108°]. Cd2 has 6 O at 2.26 to 2.44 Å [CdO₆ octahedron, angles 69 to 114°]. Ge has 4 O (1 at 1.74, 2 at 1.77 and 1 at 1.79 Å) [GeO₄ tetrahedron, angles 101 to 117°]. O1 has 1 Ge at 1.79 Å and 3 Cd (1 at 2.26 and 2 at 2.30 Å). O2 has 1 Ge at 1.74 Å and 3 Cd (2 at 2.32 and 1 at 2.37 Å). O3 has 1 Ge at 1.77 Å and 3 Cd (1 at 2.28, 1 at 2.37 and 1 at 2.44 Å). The shortest Cd–Ge distance is 3.00 Å and Cd–Cd 3.30 Å.", "Formation energy: −1.434 eV per atom, from hcp Cd (space group P6_3/mmc), Ge (space group Fd-3m) and O₂ molecules.", "Magnetism: no moments.", "r²SCAN had relaxed the crystal to 13.75 Å³ per atom.", "Band gap (PBE0): 3.54 eV, direct, at Γ. On this structure r²SCAN's gap is 1.77 eV, and direct. PBE0 is meant for wide gaps. In our tests, those that it put under 5 eV were 0.5 eV too wide on average, though ZnO's and AgCl's were a little too narrow."]}, "run_times": {"this_calculation": ["The learned potential PET-MAD, first guess at the structure, which DFT may not use (28 atoms): 11 s on 4 vCPUs (AMD EPYC).", "r²SCAN single point, 2 runs (28 atoms): 15 s (18 k-points) and 21 s (24 k-points, spin-polarised) on 4 vCPUs.", "r²SCAN single point, 2 runs (28 atoms, 108 k-points): 9 to 29 s each on 16 vCPUs.", "r²SCAN relaxation (28 atoms, 24 k-points, 5 steps): 7 s on 16 vCPUs (AMD EPYC).", "PBE0 relaxation (28 atoms, 18 k-points, 4 steps): 3.2 min on 16 vCPUs (AMD EPYC).", "r²SCAN single point with band energies (28 atoms, 24 k-points, bands at 54 k-points): 9 s on 16 vCPUs (AMD EPYC).", "r²SCAN single point with band energies (28 atoms, 24 k-points, bands at 4 k-points): 19 s on 4 vCPUs (Intel Xeon).", "PBE0 single point with band energies (28 atoms, 30 k-points, bands at 2 k-points): 69 s on 16 vCPUs (Intel Xeon).", "Together these used 89 vCPU-minutes."]}}